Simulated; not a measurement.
{"formula": "K2BePo2", "space_group": "Ibam", "property": "effective masses", "method": {"name": "r²SCAN+rVV10 without spin–orbit coupling or phonons, as the bare bands' conductivity masses, averaged over each edge's carriers at 300 K", "program": "The DFT code and BoltzTraP2 26.3.1", "known_error": "Without spin–orbit coupling, masses in compounds of Tl, Pb, Bi, Po or At can be far off, and in our tests on two lead chalcogenides were about four times the measured ones or more."}, "notes": ["A carrier's mass is the harmonic mean over directions.", "The distance to the next band is the least at one k-point, among the states within 0.1 eV of the edge.", "Spin–orbit coupling on its heavy atoms can change the masses markedly.", "Coordinates of k are in the reciprocal axes of the conventional cell.", "The remaining notes are on the crystal's structure and ground state.", "Nearly all the compounds of Po from which the hull is built are copies of like elements' compounds, so a missing competing phase is likelier than usual.", "Without spin–orbit coupling, the gap in r²SCAN+rVV10 of a compound of Pb, Bi or Po can be far wider than the real one, as it is in PbTe and Bi₂Te₃.", "With spin–orbit coupling a gap in r²SCAN+rVV10 is usually too narrow, so it needn't be nearer the real one than the gap without."], "caution": "Some of these results are doubtful; see the notes after them.", "structure": {"cell": {"a": 7.272, "b": 14.065, "c": 6.799}, "sites": [["K", "8j", 0.1806, 0.3595, 0], ["Be", "4a", 0, 0, 0.25], ["Po", "8j", 0.1828, 0.1035, 0]], "relaxed_in": "r²SCAN+rVV10", "starting_structure": "a guess, made by putting other elements into another crystal's structure, with its cell estimated from like compounds, by learned potentials and a fit to DFT's volumes"}, "values": {"electron_mass_mₑ": 0.18, "electron_masses_by_direction_mₑ": {"along c": 0.18, "along b": 0.18, "along a": 0.19}, "electron_density_of_states_mass_mₑ": 0.18, "effective_density_of_conduction_states_at_300_K_per_cm3": 1.9e+18, "conduction_bottom_at": "Γ", "distance_to_the_next_conduction_band_eV": 0.87, "hole_mass_mₑ": 2.1, "hole_masses_by_direction_mₑ": {"along c": 1.3, "along b": 3.0, "along a": 3.2}, "hole_density_of_states_mass_mₑ": 4.9, "effective_density_of_valence_states_at_300_K_per_cm3": 2.8e+20, "valence_top_at": "zone-boundary point k = (0, 1, 0)", "distance_to_the_next_valence_band_eV": 0.0}, "ground_state": {"method": "r²SCAN+rVV10", "program": "dft", "energy_above_hull_meV_per_atom": 0, "magnetic_order": "none"}, "notes_on_the_results": {"notes": ["HSE06 puts the valence top at Γ, so the holes' masses may differ from these.", "With spin–orbit coupling the valence top is at Γ, so the holes' masses may differ from these."]}, "run_times": {"this_property": ["r²SCAN+rVV10 single point with band energies, 2 runs (10 atoms, 32 k-points): 17 s (bands at 1 k-point) and 36 s (bands at 32 k-points) on 4 vCPUs.", "r²SCAN+rVV10 single point with band energies, 5 runs (10 atoms, 32 k-points): from 15 s (bands at 205 k-points) to 39 s (bands at 320 k-points) on 16 vCPUs, summing to 1.9 min.", "BoltzTraP2, band interpolation and Boltzmann transport (10 atoms, 5 bands, 602 irreducible k-points): 16 s on 4 vCPUs (AMD EPYC).", "Together these used 36 vCPU-minutes."]}}